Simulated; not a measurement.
{"formula": "PbCuAsO4", "space_group": "P-1", "property": "large polarons", "method": {"name": "r²SCAN, by Fröhlich's model and Feynman's solution of it, from the band masses, the Born charges and the vibrations at Γ", "program": "dft", "known_error": "In our tests on six simple semiconductors and halides, the electrons' coupling lay within 20% of the value that follows from measurements in five (listed by Devreese, arXiv:cond-mat/0004497) and was half of it in CuCl (whose measured phonon we took from memory), and holes, edges of d or f bands and compounds of Pb, Bi or Po weren't tested."}, "notes": ["Spin–orbit coupling is left out. Where an edge is made of the levels of Pb or As, other than s levels, it can change that carrier's mass severalfold, and the other values change with the mass.", "Masses are in electron masses, at the polar phonons' energy from each band edge, and α is the Fröhlich coupling. The model leaves out short-range forces, which can trap a carrier whatever its α.", "Here k is in the reciprocal vectors of the cell that is given.", "The remaining notes are on the crystal's structure and ground state.", "r²SCAN binds monovalent Cu in oxides too weakly against divalent Cu and the metal, by about 0.1 eV for each Cu atom in our test against measurement. So it makes Cu₂O unstable against CuO and Cu, though the real one is stable.", "r²SCAN puts Cu's and Ag's filled d levels too high, so such a compound's gap is typically 0.8 to 1.5 eV too narrow, and can close.", "With spin–orbit coupling a gap in r²SCAN is usually too narrow, so it needn't be nearer the real one than the gap without."], "values": {"electron_frohlich_coupling": 2.87, "electron_polaron_binding_meV": 102, "electron_polaron_mass_m_e": 1.5, "hole_frohlich_coupling": 8.03, "hole_polaron_binding_meV": null, "hole_polaron_mass_m_e": null, "mean_longitudinal_polar_phonon_meV": 34}, "structure": {"cell": {"a": 4.865, "b": 5.847, "c": 7.996, "alpha": 78.23, "beta": 74.97, "gamma": 84.06}, "sites": [["Pb", "2i", 0.0645, 0.2917, 0.3203], ["Cu", "2i", 0.377, 0.809, 0.9945], ["As", "2i", 0.4231, 0.2007, 0.6853], ["O", "2i", 0.2249, 0.3727, 0.5604], ["O", "2i", 0.2354, 0.9664, 0.8088], ["O", "2i", 0.2702, 0.9059, 0.4368], ["O", "2i", 0.4907, 0.3672, 0.8213]], "relaxed_in": "r²SCAN", "starting_structure": "a calculated one from the Materials Project"}, "ground_state": {"method": "r²SCAN", "program": "dft", "energy_above_hull_meV_per_atom": 5, "magnetic_order": "none"}, "notes_on_the_results": {"notes": ["ε∞ is 4.29 and ε₀ is 12.9, and 1/ε∞ − 1/ε₀, as a mean over directions, is 0.152. The longitudinal polar modes that screen most lie between 10 and 104 meV. One mean stands for them only roughly.", "Electrons, at the zone-boundary point k = (0.5, 0, 0): the conductivity mass is 0.76, and α uses ⟨√m⟩² = 0.79. Summed over the polar modes, α is 2.87, and with a mean phonon of 34 meV the length √(ħ/2mω) is 11.9 Å. The polaron is bound by 102 meV, and its mass is 1.5.", "Holes, at a point near k = (−0.41, 0.38, 0.3): the conductivity mass is 7.2, and α uses ⟨√m⟩² = 6.2. Summed over the polar modes, α is 8.03, and with a mean phonon of 35 meV the length √(ħ/2mω) is 4.2 Å. The polaron is bound by 337 meV, and its mass is 300. With the band's anisotropy, the coupling adds to the polaron's mass, to first order, as α = 9.66 would in a round band. By direction and band, the masses run from about 3.0 to 16 or more, so one mass stands for them only roughly. The polaron's binding and mass count as no value, since so strongly coupled a carrier may well trap itself and hop, which a large polaron's model doesn't describe. At 0.71 Å⁻¹ from this edge the band is still within 0.04 eV of it, where even the heaviest fitted mass would put it 0.12 eV away. So the band is flatter along that way than the model takes it to be, or has another valley there, and these carriers' values are rough.", "Each band within 0.12 eV of an edge is calculated out to 0.4 Å⁻¹ from it, and interpolated smoothly between the calculated directions. The conductivity mass is from the carriers' mean squared speed in those bands, by Boltzmann's weights. Their kT is set to two fifths of the phonons' energy, so that a parabolic band's current would be carried at that energy.", "For the coupling and the range of masses, a band is taken as a parabola in each direction, which understates α and the polaron's mass where it flattens further out. Where it doesn't reach the phonons' energy, the parabola is fitted where it comes nearest to that, and is rough. In the coupling, a split-off band counts by its Boltzmann factor at 300 K, or is left out if it's over 0.04 eV away and flat in some direction. A polaron's mass is the conductivity mass times the factor that Feynman's whole solution gives for the ellipsoid that best fits its band."]}, "run_times": {"this_property": ["r²SCAN DFPT Γ-point phonons, permittivity and Born charges with their ground state (14 atoms, 72 k-points, further k-points of its own for the field's response): 61 s on 16 vCPUs (AMD EPYC).", "r²SCAN single point with band energies, 2 runs (14 atoms, 60 k-points): 9 s (bands at 189 k-points) and 16 s (bands at 393 k-points) on 16 vCPUs (AMD EPYC).", "r²SCAN single point with band energies (14 atoms, 60 k-points, bands at 1 k-point): 10 s on 4 vCPUs (AMD EPYC).", "Together these used 24 vCPU-minutes."]}}